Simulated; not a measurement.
{"formula": "C16H40As2N2Se6", "space_group": "P-1", "property": "band gap", "method": {"name": "HSE06, without phonons or spin–orbit coupling, but for the values that name the coupling", "program": "dft", "known_error": ""}, "notes": ["Coordinates of k are in the reciprocal axes of the conventional cell."], "values": {"band_gap_eV": 3.01, "gap_type": "indirect, but nearly direct", "valence_top_at": "zone-boundary point k = (0, 0.5, −0.5)", "conduction_bottom_at": "zone-boundary point k = (0, 0.5, 0)", "least_direct_gap_eV": 3.02, "least_direct_gap_at": "zone-boundary point k = (0, 0.5, −0.5)", "band_gap_with_spin_orbit_eV": 2.96}, "structure": {"cell": {"a": 7.413, "b": 8.302, "c": 12.759, "alpha": 98.34, "beta": 96.82, "gamma": 114.87}, "sites": [["C", "2i", 0.0033, 0.2017, 0.3271], ["C", "2i", 0.1201, 0.3551, 0.4252], ["C", "2i", 0.263, 0.9703, 0.8996], ["C", "2i", 0.2685, 0.707, 0.7147], ["C", "2i", 0.2976, 0.0975, 0.5763], ["C", "2i", 0.3165, 0.0202, 0.7943], ["C", "2i", 0.3183, 0.9332, 0.6024], ["C", "2i", 0.4888, 0.7551, 0.7556], ["H", "2i", 0.028, 0.0823, 0.333], ["H", "2i", 0.0529, 0.2463, 0.2547], ["H", "2i", 0.0748, 0.3204, 0.5004], ["H", "2i", 0.1116, 0.4803, 0.415], ["H", "2i", 0.102, 0.9231, 0.9004], ["H", "2i", 0.1423, 0.0809, 0.5672], ["H", "2i", 0.1749, 0.6435, 0.7707], ["H", "2i", 0.2103, 0.6096, 0.6374], ["H", "2i", 0.2491, 0.8187, 0.5329], ["H", "2i", 0.2796, 0.3833, 0.433], ["H", "2i", 0.2657, 0.1203, 0.7756], ["H", "2i", 0.307, 0.8677, 0.9214], ["H", "2i", 0.3454, 0.0948, 0.9622], ["H", "2i", 0.3953, 0.2211, 0.6371], ["H", "2i", 0.3443, 0.1153, 0.4992], ["H", "2i", 0.411, 0.1778, 0.297], ["H", "2i", 0.4799, 0.0792, 0.7987], ["H", "2i", 0.452, 0.1591, 0.1632], ["H", "2i", 0.479, 0.9683, 0.6249], ["H", "2i", 0.4969, 0.6278, 0.76], ["As", "2i", 0.1037, 0.7428, 0.1283], ["N", "2i", 0.2247, 0.8644, 0.6959], ["Se", "2i", 0.0954, 0.7758, 0.3092], ["Se", "2i", 0.2312, 0.5158, 0.1278], ["Se", "2i", 0.2557, 0.4484, 0.9454]], "relaxed_in": "r²SCAN+rVV10", "starting_structure": "a measured one from the Crystallography Open Database"}, "ground_state": {"method": "r²SCAN+rVV10", "program": "dft", "energy_above_hull_meV_per_atom": 67, "band_gap_eV": 2.42, "magnetic_order": "none"}, "notes_on_the_results": {"notes": ["At their nearest, the two edges' k-points lie 0.25 Å⁻¹ apart.", "The gap with spin–orbit coupling is HSE06's, less the 0.05 eV that the coupling takes from the gap in r²SCAN on this structure."]}, "run_times": {"this_property": ["HSE06 single point with band energies (66 atoms, 18 k-points, bands at 8 k-points): 72 s on 32 vCPUs (Intel Xeon).", "r²SCAN single point, 2 runs (66 atoms): 13 s (18 k-points) and 42 s (75 k-points) on 16 vCPUs (Intel Xeon).", "r²SCAN single point with band energies, 3 runs (66 atoms, 18 k-points): from 29 s (bands at 15 k-points) to 61 s (bands at 95 k-points) on 16 vCPUs (Intel Xeon), summing to 2.3 min.", "r²SCAN+SOC single point with band energies (66 atoms, 18 k-points, with a search for the band edges over many further k-points): 64 s on 16 vCPUs (Intel Xeon).", "Together these used 1.8 vCPU-hours.", "Of these, the runs added for a study of the band edges with spin–orbit coupling (methods run: r²SCAN, r²SCAN+SOC) used 68 vCPU-minutes.", "A calculation may also rest on runs that weren't added for it."]}}